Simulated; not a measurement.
{"formula": "SrLa3Mg4", "space_group": "Pmmm", "property": "relaxed structure and formation energy", "method": {"name": "r²SCAN", "program": "dft", "known_error": "On alloys and other crystals with few anions or none in our tests, it missed measured formation enthalpies by 0.05 eV per atom and volumes by 1.5% on average. Its competing phases and elements may have used one too. Put on one zero, their energies agreed within 0.13 meV per atom in nine of ten, but about one magnetic run in fifty ended in another state."}, "notes": ["A learned potential took the relaxation's first steps, and DFT finished it. No distortion of lower symmetry was looked for, except any that an order of spins or orbitals brings, so the crystal may be unstable against one.", "The hull is built from a list of measured and predicted phases of these elements, in the same method. Most of those were relaxed by a learned potential and then loosely by DFT, which in a few left the potential's cell as it was.", "The states at the Fermi level are averaged over about 0.1 eV.", "A label such as La1 counts that element's sites, in the structure's order.", "The formation energy is relative to fcc Sr (ferromagnetic in r²SCAN, unlike the real metal; the moments lower that metal by about 8 meV per Sr atom), double hcp La and hcp Mg.", "Our list of phases has no other structure of this formula, so none was compared."], "values": {"formation_energy_eV_per_atom": -0.094, "energy_above_hull_meV_per_atom": 26, "cohesive_energy_eV_per_atom": 2.65, "band_gap_eV": 0.0, "states_at_fermi_level_per_eV_per_atom": 0.91, "unenhanced_sommerfeld_coefficient_mJ_per_K2_per_mol_of_atoms": 2.15, "density_g_per_cm3": 3.81, "volume_Å3_per_atom": 32.74, "magnetic_order": "none", "dimensions_of_bonding": 3, "is_polar": false, "nearest_neighbours_Å": {"La–Mg": 3.42, "Sr–Mg": 3.49}, "neighbours": {"Sr": "8 Mg (4 at 3.49 and 4 at 3.55 Å), 2 Sr at 4.02 Å and 4 La at 4.08 Å", "La1": "8 Mg (4 at 3.42 and 4 at 3.49 Å) and 6 La (4 at 4.00 and 2 at 4.02 Å)", "La2": "8 Mg (2 at 3.44, 4 at 3.49 and 2 at 3.53 Å), 4 La (2 at 4.00 and 2 at 4.02 Å) and 2 Sr at 4.08 Å", "Mg1": "4 Sr at 3.49 Å and 4 La at 3.53 Å", "Mg2": "8 La (4 at 3.44 and 4 at 3.49 Å)", "Mg3": "6 La (2 at 3.42 and 4 at 3.49 Å) and 2 Sr at 3.55 Å"}, "shortest_distances_of_other_pairs_Å": {"Mg–Mg": 3.98}, "lowest_mixture_of_other_formulas": [{"formula": "LaMg", "space_group": "Pm-3m", "share_of_atoms": 0.5, "formation_energy_eV_per_atom": -0.125, "structure_is_from": "the Materials Project"}, {"formula": "LaMg2", "space_group": "Fd-3m", "share_of_atoms": 0.375, "formation_energy_eV_per_atom": -0.15, "structure_is_from": "the Materials Project"}, {"formula": "Sr", "share_of_atoms": 0.125}], "energy_above_that_mixture_meV_per_atom": 26}, "structure": {"cell": {"a": 4.02, "b": 5.714, "c": 11.402}, "sites": [["Sr", "1a", 0, 0, 0], ["La", "1c", 0, 0, 0.5], ["La", "2r", 0, 0.5, 0.255], ["Mg", "1f", 0.5, 0.5, 0], ["Mg", "1h", 0.5, 0.5, 0.5], ["Mg", "2s", 0.5, 0, 0.257]], "relaxed_in": "r²SCAN", "before_relaxation": {"source": "a calculated one from the Alexandria database", "space_group": "Pmmm", "cell": {"a": 4.013, "b": 5.679, "c": 11.35}, "sites": [["Sr", "1a", 0, 0, 0], ["La", "1c", 0, 0, 0.5], ["La", "2r", 0, 0.5, 0.255], ["Mg", "1f", 0.5, 0.5, 0], ["Mg", "1h", 0.5, 0.5, 0.5], ["Mg", "2s", 0.5, 0, 0.2576]]}}, "notes_on_the_results": {"notes": ["The relaxed crystal is itself among the listed phases, one from Alexandria.", "No lower state came from starting with parallel or opposed spins."]}, "run_times": {"relaxation_and_ground_state": ["The learned potential PET-MAD, first guess at the structure, which DFT may not use (8 atoms): 9 s on 4 vCPUs (AMD EPYC).", "r²SCAN single point, 10 runs (8 atoms): from 10 s (162 k-points, light settings) to 34 s (32 k-points, spin-polarised) on 4 vCPUs (AMD EPYC), summing to 3.1 min.", "r²SCAN single point, 5 runs (16 atoms, spin-polarised, light settings): from 10 s (81 k-points) to 22 s (60 k-points) on 16 vCPUs (AMD EPYC), summing to 69 s.", "r²SCAN relaxation (8 atoms, 140 k-points, 4 steps): 12 s on 16 vCPUs (AMD EPYC).", "r²SCAN single point with band energies (8 atoms, 180 k-points, bands at 170 k-points): 9 s on 16 vCPUs (AMD EPYC).", "Together these used 37 vCPU-minutes."]}}